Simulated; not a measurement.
{"formula": "Na2CaCoCl6", "space_group": "R3", "property": "relaxed structure and formation energy", "method": {"name": "r²SCAN+U (U = 2.3 eV on Co)", "program": "dft", "known_error": "On oxides and halides with a U in our tests, it missed measured formation enthalpies by 0.03 eV per atom and volumes by 1% on average. Its competing phases and elements may have used any of our builds. Put on one zero, their energies agreed within 0.13 meV per atom in nine of ten, but about one magnetic run in fifty ended in another state."}, "notes": ["A learned potential took the relaxation's first steps, and DFT finished it. No distortion of lower symmetry was looked for, except any that an order of spins or orbitals brings, so the crystal may be unstable against one.", "The hull is built from a list of measured and predicted phases of these elements, in the same method. Most of those were relaxed by a learned potential and then loosely by DFT, which in a few left the potential's cell as it was.", "The energies of the metals with a U, and of O₂, F₂ and Cl₂, each have a shift that is fitted to measured formation enthalpies.", "A label such as Na1 counts that element's sites, in the structure's order.", "The formation energy is relative to bcc Na, fcc Ca, Co's fitted energy and Cl₂'s fitted energy.", "Our list of phases has no other structure of this formula, so none was compared.", "In our tests on five chlorides and bromides, the gap in r²SCAN with a U was up to 1.5 eV too narrow.", "r²SCAN+U can choose the wrong magnetic order, or give one to a crystal that really has none."], "caution": "Some of these results are doubtful; see the notes after them.", "values": {"formation_energy_eV_per_atom": -1.94, "energy_above_hull_meV_per_atom": 34, "band_gap_eV": 3.54, "gap_is_direct": false, "least_direct_gap_eV": 3.63, "density_g_per_cm3": 2.49, "volume_Å3_per_atom": 23.82, "magnetic_order": "ferromagnetic", "kind_of_order_is_decided_in_this_method": false, "net_moment_μB_per_formula_unit": 3.0, "dimensions_of_bonding": 3, "is_polar": true, "nearest_neighbours_Å": {"Co–Cl": 2.46, "Ca–Cl": 2.7, "Na–Cl": 2.72}, "neighbours": {"Na1": "6 Cl (3 at 2.72 and 3 at 2.88 Å) [NaCl₆ octahedron, angles 76 to 109°]", "Na2": "6 Cl (3 at 2.77 and 3 at 2.87 Å) [NaCl₆ octahedron, angles 73 to 107°]", "Ca": "6 Cl (3 at 2.70 and 3 at 2.77 Å) [CaCl₆ octahedron, angles 85 to 96°]", "Co": "6 Cl (3 at 2.46 and 3 at 2.51 Å) [CoCl₆ octahedron, angles 86 to 95°]", "Cl1": "1 Co at 2.46 Å, 2 Na at 2.77 and 2.88 Å and 1 Ca at 2.77 Å", "Cl2": "1 Co at 2.51 Å, 1 Ca at 2.70 Å and 2 Na at 2.72 and 2.87 Å"}, "shortest_distances_of_other_pairs_Å": {"Na–Ca": 3.62, "Na–Co": 3.63}, "lowest_mixture_of_other_formulas": [{"formula": "NaCl", "space_group": "Fm-3m", "share_of_atoms": 0.4, "formation_energy_eV_per_atom": -2.086, "structure_is_from": "the Materials Project"}, {"formula": "CaCl2", "space_group": "Pbcn", "share_of_atoms": 0.3, "formation_energy_eV_per_atom": -2.724, "structure_is_from": "the Materials Project"}, {"formula": "CoCl2", "space_group": "R-3m", "share_of_atoms": 0.3, "formation_energy_eV_per_atom": -1.074, "structure_is_from": "the Materials Project"}], "energy_above_that_mixture_meV_per_atom": 34}, "structure": {"cell": {"a": 6.794, "c": 17.875}, "sites": [["Na", "3a", 0, 0, 0], ["Na", "3a", 0, 0, 0.4976], ["Ca", "3a", 0, 0, 0.2025], ["Co", "3a", 0, 0, 0.7004], ["Cl", "9b", 0.0076, 0.3808, 0.4394], ["Cl", "9b", 0.056, 0.6922, 0.2807]], "relaxed_in": "r²SCAN+U (U = 2.3 eV on Co)", "before_relaxation": {"source": "a calculated one from the Alexandria database", "space_group": "R3", "cell": {"a": 6.856, "c": 17.92}, "sites": [["Na", "3a", 0, 0, 0], ["Na", "3a", 0, 0, 0.4976], ["Ca", "3a", 0, 0, 0.2053], ["Co", "3a", 0, 0, 0.7031], ["Cl", "9b", 0.0104, 0.387, 0.4419], ["Cl", "9b", 0.0611, 0.6963, 0.2838]]}}, "notes_on_the_results": {"notes": ["Another state ties with parallel spins, which are shown by convention.", "The lowest orders that were compared lie within 1 meV per magnetic atom of each other, so in this method the crystal would order only below about 10 K, if at all, unless other pairs of spins couple more strongly.", "Through its 6 Cl, Na1 shares a face with 1 Ca, edges with 3 Co, and corners with 6 Na (Na–Cl–Na 120 to 125°) and 3 Ca. Through its 6 Cl, Na2 shares a face with 1 Co, edges with 3 Ca, and corners with 6 Na (Na–Cl–Na 120 to 125°) and 3 Co. Through its 6 Cl, Ca shares a face with 1 Na, edges with 3 Na, and corners with 3 Na and 6 Co. Through its 6 Cl, Co shares a face with 1 Na, edges with 3 Na, and corners with 3 Na and 6 Ca.", "The magnetic order is undecided, since the lowest states are too close to rank with confidence.", "Occupations of the d shells' natural orbitals, out of 1 for each spin, with U = 2.3 eV on Co: Co, majority 1.00 × 5 and minority 1.00 × 2, 0.12 × 2, 0.03.", "The electrons with a U may settle in several states, and this is the lowest that a search found in this cell.", "The band gap runs from the top of the valence bands at the zone-boundary point k = (0.5, 0, 0.5) in the majority spin to the bottom of the conduction bands at Γ in the other. The least direct gap within one spin lies at a point near k = (0, 0.5, 0.17). Here k is in the reciprocal axes of the conventional cell."]}, "run_times": {"relaxation_and_ground_state": ["The learned potential PET-OMat, first guess at the structure, which DFT may not use (10 atoms): 9 s on 4 vCPUs (AMD EPYC).", "r²SCAN+U single point, 7 runs (spin-polarised): from 10 s (10 atoms, 3×3×3 k-mesh, light settings) to 34 s (10 atoms, 50 k-points) on 4 vCPUs (Intel Xeon), summing to 2.5 min.", "r²SCAN+U single point, 4 runs (spin-polarised): from 8 s (20 atoms, 16 k-points, light settings) to 37 s (10 atoms, 196 k-points) on 16 vCPUs (Intel Xeon), summing to 77 s.", "r²SCAN+U search for the lowest filling of the orbitals, 2 runs (10 atoms, 16 k-points, spin-polarised, light settings): 12 to 37 s each on 4 vCPUs (Intel Xeon).", "r²SCAN+U relaxation (10 atoms, 50 k-points, spin-polarised, 6 steps): 13 s on 16 vCPUs (Intel Xeon).", "r²SCAN+U single point (10 atoms, 3×3×3 k-mesh, light settings): 11 s on 4 vCPUs (Intel Xeon).", "r²SCAN+U single point with band energies, 2 runs (10 atoms, 196 k-points, spin-polarised): 11 s (bands at 42 k-points) and 19 s (bands at 40 k-points) on 16 vCPUs (AMD EPYC).", "Together these used 47 vCPU-minutes."]}}